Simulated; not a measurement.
{"formula": "NaFeIO6", "space_group": "P312", "property": "a calculation that gave no result", "of": {"calculation": "an absorption spectrum", "settings": {"gap": "HSE06", "wavelength": 589, "thickness": 500}}, "method": {"name": "an absorption spectrum, for the crystal as relaxed in r²SCAN", "program": "dft"}, "notes": ["The remaining notes are on the crystal's structure and ground state.", "r²SCAN can choose the wrong magnetic order, or give one to a crystal that really has none."], "caution": "The crystal's structure or ground state is in some doubt; see the notes after the results.", "structure": {"cell": {"a": 5.023, "c": 5.152}, "sites": [["Na", "1a", 0, 0, 0], ["Fe", "1d", "1/3", "2/3", 0.5], ["I", "1f", "2/3", "1/3", 0.5], ["O", "6l", 0.3791, 0.0021, 0.7055]], "relaxed_in": "r²SCAN", "starting_structure": "a calculated one, made by putting other elements into a structure from the Materials Project or the Crystallography Open Database and relaxing it with the learned potential PET-OMat"}, "ground_state": {"method": "r²SCAN", "program": "dft", "energy_above_hull_meV_per_atom": 29, "magnetic_order": "antiferromagnetic"}, "notes_on_the_results": {"notes": ["The electrons settled in another state when the spectrum was calculated.", "The remaining notes are on the crystal's structure and ground state.", "In its magnetic order, a distortion strains the crystal by up to 1.0% and shifts atoms by up to 0.07 Å, which is averaged out in the structure that is given.", "The ground state's band edges weren't searched for again with spin–orbit coupling, so its gap with that may be too wide.", "Without a U, the gap in r²SCAN of a compound with moments on an open d shell can be several times too narrow."]}, "run_times": {"this_calculation": ["r²SCAN single point with independent-particle optics (36 atoms, 360 k-points, 1 k-point for the optics, 61 empty bands, spin-polarised): 9.0 min on 16 vCPUs (AMD EPYC)."]}}